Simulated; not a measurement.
{"formula": "CaAgTeBr", "space_group": "R-3m", "property": "relaxed structure and formation energy", "method": {"name": "r²SCAN+rVV10", "program": "dft", "known_error": "On layered crystals in our tests, it missed measured formation enthalpies by 0.08 eV per atom and volumes by 1.9% on average. Its competing phases and elements may have used any of our builds. Put on one zero, their energies agreed within 0.13 meV per atom in nine of ten, but about one magnetic run in fifty ended in another state."}, "notes": ["A learned potential took the relaxation's first steps, and DFT finished it. No distortion of lower symmetry was looked for, except any that an order of spins or orbitals brings, so the crystal may be unstable against one.", "The values with spin–orbit coupling rest on a further run, with no atom moved. All the others leave it out.", "The hull is built from a list of measured and predicted phases of these elements, in the same method. Most of those were relaxed by a learned potential and then loosely by DFT, which in a few left the potential's cell as it was.", "In our tests the cohesive energies of 22 transition metals missed by 0.4 eV per atom on average, and a compound carries its elements' errors in proportion.", "Our list of phases has no other structure of this formula, so none was compared.", "r²SCAN+rVV10 puts Cu's and Ag's filled d levels too high, so such a compound's gap is typically 0.6 to 1.1 eV too narrow, and can close.", "With spin–orbit coupling a gap in r²SCAN+rVV10 is usually too narrow, so it needn't be nearer the real one than the gap without."], "values": {"formation_energy_eV_per_atom": -1.344, "energy_above_hull_meV_per_atom": 30, "cohesive_energy_eV_per_atom": 3.69, "band_gap_eV": 2.2, "gap_is_direct": true, "least_direct_gap_eV": 2.2, "density_g_per_cm3": 5.08, "volume_Å3_per_atom": 29.07, "magnetic_order": "none", "formation_energy_with_spin_orbit_eV_per_atom": -1.337, "band_gap_with_spin_orbit_eV": 1.98, "least_direct_gap_with_spin_orbit_eV": 1.98, "dimensions_of_bonding": 2, "is_polar": false, "nearest_neighbours_Å": {"Ag–Te": 2.84, "Ca–Br": 2.94}, "neighbours": {"Ag": "4 Te (1 at 2.84 and 3 at 2.87 Å) and 3 Ag at 3.02 Å [AgTe₄ tetrahedron, angles 102 to 116°]", "Ca": "3 Br at 2.94 Å and 3 Te at 3.15 Å [CaBr₃Te₃ octahedron, angles 85 to 99°]", "Te": "4 Ag (1 at 2.84 and 3 at 2.87 Å) and 3 Ca at 3.15 Å", "Br": "3 Ca at 2.94 Å"}, "lowest_mixture_of_other_formulas": [{"formula": "Ag2Te", "space_group": "P2_1/c", "share_of_atoms": 0.375, "formation_energy_eV_per_atom": -0.081, "structure_is_from": "the Materials Project"}, {"formula": "CaBr2", "space_group": "R-3m", "share_of_atoms": 0.375, "formation_energy_eV_per_atom": -2.298, "structure_is_from": "Alexandria"}, {"formula": "CaTe", "space_group": "Fm-3m", "share_of_atoms": 0.25, "formation_energy_eV_per_atom": -1.927, "structure_is_from": "the Materials Project"}], "energy_above_that_mixture_meV_per_atom": 30}, "structure": {"cell": {"a": 4.47, "c": 40.313}, "sites": [["Ag", "6c", 0, 0, 0.1862], ["Ca", "6c", 0, 0, 0.4043], ["Te", "6c", 0, 0, 0.1158], ["Br", "6c", 0, 0, 0.2973]], "relaxed_in": "r²SCAN+rVV10", "before_relaxation": {"source": "a calculated one from the Alexandria database", "space_group": "R-3m", "cell": {"a": 4.531, "c": 41.846}, "sites": [["Ag", "6c", 0, 0, 0.1865], ["Ca", "6c", 0, 0, 0.4075], ["Te", "6c", 0, 0, 0.1176], ["Br", "6c", 0, 0, 0.2931]]}}, "notes_on_the_results": {"notes": ["Through its 4 Te, Ag shares edges with 3 Ag and 3 Ca, and corners with 6 Ag (Ag–Te–Ag 102°) and 6 Ca. Through its 3 Te and 3 Br, Ca shares edges with 3 Ag and 6 Ca, and corners with 6 Ag.", "The strongest bonds, judged by their lengths, form layers, and the shortest contact between those is Br–Br at 3.89 Å.", "The formation energy is relative to fcc Ag, fcc Ca, trigonal Te and solid Br₂.", "The CaBr₂ in the mixture lies 7 meV per atom below a measured form, which is in space group Pnnm (COD 4031227).", "No moments survive from a start with parallel spins.", "The band gap is direct, at Γ."]}, "run_times": {"relaxation_and_ground_state": ["The learned potential PET-MAD, first guess at the structure, which DFT may not use (8 atoms): 10 s on 4 vCPUs (AMD EPYC).", "r²SCAN+rVV10 single point, 2 runs (8 atoms, 49 k-points): 5 s and 9 s (spin-polarised) on 4 vCPUs (Intel Xeon).", "r²SCAN+rVV10 relaxation (8 atoms, 49 k-points, 7 steps): 17 s on 4 vCPUs (Intel Xeon).", "r²SCAN+rVV10 relaxation (8 atoms, 169 k-points, 2 steps): 5 s on 16 vCPUs (AMD EPYC).", "r²SCAN+rVV10 single point with band energies, 2 runs (8 atoms, 49 k-points): 8 s (bands at 7 k-points) and 14 s (bands at 41 k-points) on 4 vCPUs (Intel Xeon).", "r²SCAN+rVV10+SOC single point with band energies, 2 runs (8 atoms, 49 k-points): 6 s (bands at 6 k-points) and 15 s (with a search for the band edges over many further k-points) on 16 vCPUs (Intel Xeon).", "Together these used 11 vCPU-minutes."]}}